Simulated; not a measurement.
{"formula": "CsLiMo3O10", "space_group": "Pnma", "property": "relaxed structure and formation energy", "method": {"name": "r²SCAN", "program": "dft", "known_error": "On oxides and halides in our tests, it missed measured formation enthalpies by 0.07 eV per atom and volumes by 1% on average. Its competing phases and elements may have used any of our builds. Put on one zero, their energies agreed within 0.13 meV per atom in nine of ten, but about one magnetic run in fifty ended in another state."}, "notes": ["A learned potential took the relaxation's first steps, and DFT finished it. No distortion of lower symmetry was looked for, except any that an order of spins or orbitals brings, so the crystal may be unstable against one.", "The hull is built from a list of measured and predicted phases of these elements, in the same method. Most of those were relaxed by a learned potential and then loosely by DFT, which in a few left the potential's cell as it was.", "In our tests the cohesive energies of 22 transition metals missed by 0.4 eV per atom on average, and a compound carries its elements' errors in proportion.", "A label such as Mo1 counts that element's sites, in the structure's order.", "The formation energy is relative to bcc Cs, bcc Li, bcc Mo and O₂ molecules.", "Our list of phases has no other structure of this formula, so none was compared.", "In a wide-gap oxide of Ti, V, Nb, Ta, Mo or W, the gap in r²SCAN is typically 0 to 15% below the measured edge of absorption, by our tests."], "structure": {"cell": {"a": 8.76, "b": 7.558, "c": 14.004}, "sites": [["Cs", "4c", 0.0937, 0.25, 0.1022], ["Li", "4c", 0.0593, 0.25, 0.8456], ["Mo", "4c", 0.1722, 0.25, 0.5983], ["Mo", "8d", 0.1339, 0.5001, 0.4023], ["O", "4c", 0.137, 0.25, 0.4353], ["O", "4c", 0.1465, 0.25, 0.7195], ["O", "4c", 0.3688, 0.25, 0.5823], ["O", "4c", 0.4177, 0.25, 0.9173], ["O", "8d", 0.0952, 0.0281, 0.2844], ["O", "8d", 0.1144, 0.0145, 0.5632], ["O", "8d", 0.173, 0.0471, 0.9068]], "relaxed_in": "r²SCAN", "before_relaxation": {"source": "a measured one from the Crystallography Open Database", "space_group": "Pnma", "cell": {"a": 8.652, "b": 7.569, "c": 13.895}, "sites": [["Cs", "4c", 0.1, 0.25, 0.1014], ["Li", "4c", 0.0541, 0.25, 0.8397], ["Mo", "4c", 0.1744, 0.25, 0.5951], ["Mo", "8d", 0.1319, 0.5001, 0.4009], ["O", "4c", 0.1355, 0.25, 0.434], ["O", "4c", 0.1536, 0.25, 0.7171], ["O", "4c", 0.372, 0.25, 0.5776], ["O", "4c", 0.4204, 0.25, 0.9163], ["O", "8d", 0.0899, 0.0258, 0.2828], ["O", "8d", 0.117, 0.0127, 0.5614], ["O", "8d", 0.173, 0.0444, 0.9036]]}}, "values": {"formation_energy_eV_per_atom": -2.206, "energy_above_hull_meV_per_atom": 1, "cohesive_energy_eV_per_atom": 5.38, "band_gap_eV": 3.08, "gap_is_direct": false, "least_direct_gap_eV": 3.28, "density_g_per_cm3": 4.21, "volume_Å3_per_atom": 15.45, "magnetic_order": "none", "dimensions_of_bonding": 3, "is_polar": false, "nearest_neighbours_Å": {"Mo–O": 1.7, "Li–O": 1.92, "Cs–O": 3.05}, "neighbours": {"Cs": "9 O at 3.05 to 3.29 Å [3 more O at 3.80 to 3.84 Å]", "Li": "4 O (1 at 1.92, 1 at 1.95 and 2 at 2.02 Å) [LiO₄, with angles of 99, 101, 102 and 145°]", "Mo1": "6 O (4 at 1.71 to 1.91 and 2 at 2.24 to 2.30 Å) [MoO₆ octahedron, uneven bonds, angles 73 to 105°]", "Mo2": "6 O (2 at 1.70 to 1.73, 2 at 1.95 and 2 at 2.23 to 2.26 Å, the nearest two 105° apart) [MoO₆ octahedron, uneven bonds, angles 73 to 105°]", "O1 and O4": "3 Mo (2 at 1.95 and 1 at 2.24 to 2.30 Å, the nearest two 150 to 152° apart)", "O2": "1 Mo at 1.71 Å and 1 Li at 1.92 Å", "O3": "1 Mo at 1.74 Å, 1 Li at 1.95 Å and 1 Cs at 3.25 Å", "O5": "1 Mo at 1.70 Å and 1 Cs at 3.05 Å", "O6": "3 Mo (1 at 1.91, 1 at 2.23 and 1 at 2.26 Å) and 1 Cs at 3.29 Å", "O7": "1 Mo at 1.73 Å, 1 Li at 2.02 Å and 2 Cs at 3.21 and 3.24 Å"}, "shortest_distances_of_other_pairs_Å": {"Mo–Mo": 3.28, "Li–Mo": 3.38, "Cs–Li": 3.61}, "lowest_mixture_of_other_formulas": [{"formula": "Cs2Mo5O16", "space_group": "C2/c", "share_of_atoms": 0.767, "formation_energy_eV_per_atom": -2.172, "structure_is_from": "the Materials Project"}, {"formula": "Li2MoO4", "space_group": "R-3", "share_of_atoms": 0.233, "formation_energy_eV_per_atom": -2.323, "structure_is_from": "the Materials Project"}], "energy_above_that_mixture_meV_per_atom": 1}, "measured": ["Measured at an unlisted temperature: a = 8.652 Å, b = 7.569 Å and c = 13.895 Å (Han et al., New Journal of Chemistry, 2018; COD 7057443). The relaxed volume is 1.9% larger. In the measured cell, the relaxed fractional coordinates put every atom within 0.10 Å of its measured place.", "Measured: volume 15.17 Å³/atom (296 K, diffraction)."], "notes_on_the_results": {"notes": ["Through its 4 O, Li shares corners with 4 Mo. Through its 6 O, Mo1 shares edges with 4 Mo, and corners with 2 Li. Through its 6 O, Mo2 shares edges with 3 Mo, and corners with 1 Li and 2 Mo (Mo–O–Mo 150 to 152°). That count leaves out Cs.", "The relaxed crystal is itself among the listed phases, and the Materials Project or the COD lists a sample in its space group.", "No moments survive from a start with parallel spins.", "The band gap is indirect, from Γ to the zone-boundary point k = (0, 0.5, 0.5). The least direct gap lies at a point near k = (0.02, 0.42, 0.11). Here k is in the reciprocal axes of the conventional cell."]}, "run_times": {"relaxation_and_ground_state": ["The learned potential PET-MAD, first guess at the structure, which DFT may not use (60 atoms): 21 s on 4 vCPUs (AMD EPYC).", "r²SCAN single point, 2 runs (60 atoms): 16 s (48 k-points) and 21 s (12 k-points, spin-polarised) on 16 vCPUs (AMD EPYC).", "r²SCAN relaxation (60 atoms, 12 k-points, 7 steps): 23 s on 16 vCPUs (AMD EPYC).", "r²SCAN single point with band energies, 4 runs (60 atoms, 12 k-points): from 13 s (bands at 8 k-points) to 49 s (bands at 62 k-points) on 16 vCPUs (AMD EPYC), summing to 2.1 min.", "Together these used 52 vCPU-minutes."]}}